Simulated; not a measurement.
{"formula": "CuPd2Te2", "space_group": "Ibam", "property": "optical response and colour of a metal", "method": {"name": "r²SCAN", "program": "dft", "known_error": "In our tests on 21 metals, its reflectance near 633 nm missed the measured one by 4 percentage points in the median, but by 19 to 28 in copper, TiN and AuAl₂, and in an earlier test by 38 in VN."}, "notes": ["The spectrum is that of independent particles, without local fields or spin–orbit coupling. The free electrons' damping isn't calculated, but taken as 0.1 eV. The transitions between bands are smeared by 0.1 eV, and their lifetimes, which would smooth peaks and dips, are left out.", "A reflectance is a flat surface's at normal incidence, and the colour is that of its mirror reflection in daylight. They and ε are means over polarisations. The film is free-standing and has that mean ε, and the sunlight is AM1.5G. The sphere is far smaller than the wavelength, and a value for a range is a mean over photon energy. The dip is the lowest clear local minimum from 390 to 750 nm, and its place is only rough.", "r²SCAN puts the filled d bands of Cu too high, so any transitions from them begin too low, in a true metal by some tenths of an eV.", "The lowest plasmon is taken as the first energy at which ε₁ rises through zero with an ε₂ under 2, or under 5 if that zero is sharp. The strongest peak of energy loss can lie far higher. Over 8 eV ε₁ often grazes zero, so the plasmon can be many eV wide, and another zero could have counted. Its energy hasn't been tested against measurement."], "structure": {"cell": {"a": 6.406, "b": 11.061, "c": 5.526}, "sites": [["Cu", "4a", 0, 0, 0.25], ["Pd", "8j", 0.1777, 0.3893, 0], ["Te", "8j", 0.2408, 0.6417, 0]], "relaxed_in": "r²SCAN", "starting_structure": "a calculated one from the Alexandria database"}, "values": {"unscreened_plasma_energy_of_free_electrons_eV": 4.42, "least_unscreened_plasma_energy_over_polarisations_eV": 3.57, "polarisation_of_plasmon_and_onset": "along c", "lowest_plasmon_eV": 16.42, "interband_onset_eV": null, "reflectance_percent": {"450 nm": 40, "550 nm": 45, "633 nm": 58, "650 nm": 58}, "permittivity_at_633_nm": {"ε1": -4.8, "ε2": 10}, "dip_in_reflectance": {"wavelength_nm": 440, "reflectance_percent": 40}, "interband_ε2": {"0.5 eV": 92, "0.75 eV": 56, "1 eV": 36, "1.25 eV": 21, "1.5 eV": 14, "2 eV": 9.8, "3 eV": 11, "5 eV": 6.3}, "plasmonic_quality_−ε1/ε2_at_633_nm": 0.47, "colour_CIELAB": {"L*": 74, "a*": 7, "b*": 8, "C*": 11}, "sunlight_absorbed_by_an_opaque_piece_percent": 38, "daylight_through_a_10_nm_film_percent": 42, "width_of_hyperbolic_range_eV": 0.0, "absorption_of_a_small_sphere_in_water_um2_per_um3": {"400 to 700 nm": 23, "700 to 1350 nm": 5.4}, "mean_interband_ε2_from_800_to_2500_nm": 39}, "ground_state": {"method": "r²SCAN", "program": "dft", "energy_above_hull_meV_per_atom": 87, "magnetic_order": "none"}, "notes_on_the_results": {"notes": ["The free electrons' plasma energy is 4.42 eV (3.6 along a, 4.0 along b and 5.4 along c). The plasmon is given for light polarised along c, where the crystal conducts best. That polarisation's ε₁ first rises through zero at 2.37 eV, but with an ε₂ of 8.0 that is too damped to count as a plasmon. The lowest zero that is sharp, or has little loss, is the plasmon at 16.42 eV.", "Up to 8 eV, the mean ε₂ of the transitions between bands has a local peak of 11 at 3.0 eV. For light polarised along c, the ε₂ of the transitions between bands is already over 1 at 0.3 eV, the lowest energy that is looked at, so no onset is given. A clear window, in which it stays under 1 just above the plasmon, is looked for only where the plasmon lies under 5 eV.", "At 633 nm, by axis, ε is 0.97 + 14i along a, −9.8 + 8.6i along b and −5.6 + 8.8i along c. Depending on the polarisation, it reflects 46% along a, 69% along b and 57% along c, a contrast of 23 points.", "The absorption of a small sphere of it in water has no strong, clear peak between 0.5 and 5 eV, but rises to 69 μm² per μm³ by 5 eV. The sphere's plasmon needs ε₁ near −3.5 and a small ε₂.", "From 1.78 eV to 3.02 eV, ε₁ is negative for one polarisation and positive for another, and that is the widest of several such stretches. But to count as hyperbolic it has to be larger in size than ε₂ in both, and no such range is 0.05 eV wide. Within that stretch it comes nearest at 2.53 eV, where ε is 3.2 + 9.9i along a, −2.8 + 8.4i along b and 2.0 + 8.8i along c.", "The remaining notes are on the crystal's structure and ground state.", "The crystal's relaxation began in space group C2/c with 10 atoms in the primitive cell, and ended within 0.03 Å of the higher symmetry of space group Ibam."]}, "run_times": {"this_property": ["r²SCAN single point with independent-particle optics (10 atoms, 300 k-points, 150-point k-mesh for the optics, 166 bands, k·p interpolation between the k-points): 6.1 min on 4 vCPUs (Intel Xeon)."]}}